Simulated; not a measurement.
{"formula": "BaClF", "space_group": "P4/nmm", "property": "sound speeds, the Debye temperature, and rough estimates of the thermal conductivity", "method": {"name": "Christoffel's equation for sound, starting from the crystal as relaxed in BEEF-vdW", "program": "VASP 6.6.1", "run_in": "BEEF-vdW", "by_quantity": ["Debye temperature, longitudinal speed of sound, transverse speed of sound: BEEF-vdW, from the elastic constants"], "in_general": "The elastic constants, from strained cells in the ground state's own method, give the speeds and the Debye temperature. Cahill's model gives the conductivity of a glass, and Slack's formula a rough one for the crystal, with no scattering calculated and the anharmonicity guessed from Poisson's ratio. In our test on 51 measured crystals, with r²SCAN's elastic constants, Slack's was typically off by a factor of 2.6, either way. The ground state's own program gives the stresses. Our own scripts fit the elastic constants to them, and apply the published formulas."}, "structure": {"origin_choice": 2, "cell": {"a": 4.469, "c": 7.422}, "sites": [["Ba", "2c", 0.25, 0.25, 0.2043], ["Cl", "2c", 0.25, 0.25, 0.6463], ["F", "2a", 0.75, 0.25, 0]], "relaxed_in": "BEEF-vdW", "starting_structure": "a measured one from the Crystallography Open Database"}, "values": {"longitudinal_sound_speed_of_a_polycrystal_in_km/s": 3.73, "shear_sound_speed_of_a_polycrystal_in_km/s": 2.02, "Debye_mean_of_the_sound_speeds_in_km/s": 2.25, "highest_sound_speed_in_any_direction_in_km/s": 3.83, "lowest_sound_speed_in_any_direction_in_km/s": 1.82, "acoustic_impedance_of_a_polycrystal_in_MRayl": 16.0, "Debye_temperature_from_the_elastic_constants_in_K": 230, "least_lattice_thermal_conductivity_at_300_K_by_Cahill's_model_in_W/(m_K)": 0.49, "lattice_thermal_conductivity_at_300_K_by_Slack's_formula_in_W/(m_K)": 2.4}, "notes_on_the_results": {"notes": ["Sound, from the elastic constants by VASP's BEEF-vdW: in a polycrystal 3.73 km/s lengthwise and 2.02 in shear, from a bulk modulus of 36.5 GPa, a shear modulus of 17.6 GPa and a density of 4.30 g/cm³. Its acoustic impedance is 16.0 MRayl.", "The three waves' speeds in km/s are 3.83, 2.13 and 2.03 along a; 3.50, 2.03 and 2.03 along c. Over all directions they range from 1.82 to 3.83.", "Debye temperature: 230 K, from a mean speed of 2.25 km/s, which is over the single crystal's directions and weights the slowest waves most.", "Cahill's model gives 0.49 W/(m K) at 300 K for the conductivity that its lattice would have as a glass, which is roughly the least that it could have.", "Slack's formula gives 2.4 W/(m K) at 300 K, for 6 atoms in the primitive cell and a Grüneisen parameter of 1.73, which is only guessed from Poisson's ratio, 0.29. No scattering of phonons was calculated."]}, "run_times": {"this_calculation": ["The learned potential PET-OMat, finite-difference Hessian to precondition DFT's relaxation, 5 runs (6 atoms): 8 to 14 s each on 4 vCPUs, summing to 46 s.", "VASP, BEEF-vdW relaxation in a fixed cell for the elastic constants, 5 runs (6 atoms, 128 k-points): from 48 s (2 steps) to 2.0 min (3 steps) on 16 vCPUs (AMD EPYC), summing to 6.4 min.", "Together these used 1.7 vCPU-hours."]}}